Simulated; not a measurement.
{"formula": "La2CoIr3As4", "space_group": "P-4m2", "property": "orbital make-up of the electronic states", "method": {"name": "r²SCAN, with Löwdin's projections of the states", "program": "our DFT code", "known_error": "In our tests on 61 crystals, our DFT code and VASP agreed within 0.05 eV on a centre and 1 point on a share nine times in ten, but another choice of orbitals often changes a share by 10 to 60% of itself, and typically moves a centre by 0.1 eV, or by 0.3 for an early metal's d and 0.7 for a metal's p."}, "notes": ["Our DFT code projects the states on free atoms' orbitals, made orthogonal by Löwdin's method, and our own script averages over energy, so counts and shares are approximate.", "A shell's centre is the mean energy of the middle 80% of its filled states, over all its element's atoms, and its marks are the means around their 10% and 90% points. Its count includes its share of the bonds, so a formally empty shell has one too.", "Energies are from the Fermi level, and states are counted down to −12 eV, or −17 for La 5d, As 4s and As 4p. A shell may have gaps between its marks, so its centre is a mean and needn't be a level. Weight in a distant band can pull a mark far out, and the centre too.", "Densities of states are of both spins, and are converged to about 5%, except beside narrow peaks and in dips. Those at the Fermi level are averaged over about 0.1 eV, so beside a steep edge they take in its tail.", "The rest of the states lies in shells that aren't named, such as most elements' outer s, or in no orbital, as between the atoms. Most metals' empty p shells aren't projected on, so their neighbours' counts and shares take in part of that weight.", "The d shell of La is wide enough to take in part of the neighbours' states, so its weight in the filled states and at the Fermi level can be too high.", "The f shell of La is empty in the free atom, so its count is mixed in from other states, and its weight in the filled states and at the Fermi level depends much on the projection.", "These states are calculated without spin–orbit coupling, which would split Ir 5d.", "The remaining notes are on the crystal's structure and ground state.", "r²SCAN puts the magnetic metals Cr, Fe and Co too low in energy beside many of their compounds, so one that has been made can seem unstable, most of all where that element is among its competing phases.", "r²SCAN can give a metal moments that are too large, or that the real one lacks, and can choose the wrong order."], "structure": {"cell": {"a": 4.362, "c": 9.753}, "sites": [["La", "2g", 0, 0.5, 0.2526], ["Co", "1a", 0, 0, 0], ["Ir", "1b", 0.5, 0.5, 0], ["Ir", "2g", 0, 0.5, 0.6157], ["As", "1c", 0.5, 0.5, 0.5], ["As", "1d", 0, 0, 0.5], ["As", "2g", 0, 0.5, 0.8725]], "relaxed_in": "r²SCAN", "starting_structure": "a calculated one from the Alexandria database"}, "values": {"filled_shells": {"La 5d": {"electrons_per_atom": 2.3, "centre_eV": -2.86, "lower_mark_eV": null, "upper_mark_eV": -0.4}, "La 4f": {"electrons_per_atom": 0.2, "centre_eV": -1.84, "lower_mark_eV": -5.2, "upper_mark_eV": -0.3}, "Co 3d": {"electrons_per_atom": 7.8, "centre_eV": -2.04, "lower_mark_eV": -3.9, "upper_mark_eV": -0.7}, "Ir 5d": {"electrons_per_atom": 8.0, "centre_eV": -3.12, "lower_mark_eV": -5.6, "upper_mark_eV": -1.1}, "As 4s": {"electrons_per_atom": 1.5, "centre_eV": -12.06, "lower_mark_eV": -13.1, "upper_mark_eV": -6.9}, "As 4p": {"electrons_per_atom": 3.5, "centre_eV": -4.54, "lower_mark_eV": -6.7, "upper_mark_eV": -1.1}}, "states_at_the_fermi_level_per_eV_per_atom": 0.44, "mean_states_per_eV_per_atom_in_ranges_from_the_fermi_level": {"−1.5 to 0 eV": 0.72, "−0.3 to 0 eV": 0.52, "0 to 0.3 eV": 0.42, "0 to 1.5 eV": 0.38}, "shares_at_the_fermi_level_percent": {"Ir 5d": 27, "La 5d": 23, "As 4p": 21, "Co 3d": 14, "La 4f": 4, "As 4s": 4, "the rest": 8}, "states_at_the_fermi_level_per_eV_per_atom_of_its_element": {"La 5d": 0.51, "La 4f": 0.09, "Co 3d": 0.61, "Ir 5d": 0.39, "As 4s": 0.041, "As 4p": 0.23}}, "ground_state": {"method": "r²SCAN", "program": "our DFT code", "energy_above_hull_meV_per_atom": 39, "magnetic_order": "antiferromagnetic"}, "notes_on_the_results": {"notes": ["Part of La 5d lies far down, among the s bands, which pull its lower mark down to −9.2 eV, so that isn't given as a value.", "Within 1.5 eV of the Fermi level the density of states, per eV and atom and averaged over about 0.1 eV, is highest (0.98) at the lower end of that range. Within 1.5 eV of the Fermi level it is lowest (0.19) at +1.00 eV."]}, "run_times": {"this_property": ["Our DFT code, r²SCAN single point with density of states (20 atoms, 6×6×6 k-mesh, 11×11×11 k-mesh for the density of states, spin-polarised): 5.8 min on 16 vCPUs (AMD EPYC)."]}}